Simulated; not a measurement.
{"film": "amorphous In–W oxide (In:W = 14:1)", "defect": "one H in an oxygen vacancy", "series": "Single H atoms in oxygen vacancies in amorphous In–W oxide (In:W = 14:1), from site to site", "method": "Plane-wave PAW DFT in our DFT code, at the one k-point (¼, ¼, ¼) and at the film's own fixed lattice. r²SCAN found the structures, with the middle of a smooth cutoff at 330 eV in the searches and then at 540 eV. HSE06, DD-PBE0 and HISS are single points at those structures, at 510 eV. DD-PBE0 has 1/ε∞ = 0.24 of exact exchange, by the film's calculated ε∞, and HISS is a double range-separated hybrid. An even number of electrons was relaxed without spin, and then tested for a lower magnetic state in r²SCAN, but in the hybrids' single points only at saddles with a narrow gap, and where W has about a fifth or more of r²SCAN's highest filled level. \"HSE06, relaxed\" is no single point, but has each structure converged again in HSE06. At each charge DFT relaxed starting structures about the site, and for a full shell that stayed there a learned potential proposed more. The lowest form at the site was taken, which needn't be the lowest in the cell. Where hops were searched, it then settled, step by step, into any lower minimum that it reaches with its electrons kept, either over less than 0.2 eV or, if that minimum is no hop away, by a way no higher than its lowest hop. Values are for the settled form unless they say otherwise. No search was made for single electrons on one or two W ions, which r²SCAN may not hold. Only forms with the H on metal were searched, and a hydroxyl beside trapped electrons may lie lower, as one did by 1.1 eV in r²SCAN in a cell of amorphous SnO₂. Further electrons count as the defect's if a metal within 4.2 Å of the H has a good share of them, so their trap may be a new bond beside it. Some starts at −1 moved metals, an O or the H by 1 to 3 Å to make room for one, and how fast such a form arises is unknown. The learned potential followed up only the first round of those starts, and only where that gave a new or lower form. A formation energy has the Fermi level at the conduction edge, counts O from ½O₂ and H from ½H₂ at rest, and has Kumagai and Oba's correction for a charge's images. A level (q/q′) is the Fermi level at which those charges tie. Levels are counted from the same method's conduction edge in the perfect cell, with its atoms at rest, so a negative one is in the gap and a positive one in the band. That edge is at Γ, from a 2×2×2 mesh. Electrons that spread over more than a quarter of the atoms are the band's, and give no value. Atoms' shares and charges, lengths and harmonic wavenumbers are r²SCAN's. A free energy adds the ideal gas and three modes for each atom that comes or goes, and no other change in the film's vibrations or edges. To see whether the glass itself had relaxed, each full shell's form was undone, with any missing O put back in the best of up to 25 holes. A form one hop away wasn't, and may include such a gain. It's the end of one of the lowest few hops, and others may end lower. A metal counts as bonded to O and to H within 2.65 and 2.45 Å for In and 2.55 and 2.25 Å for W. A bond to O is broken or made if it passes that by 0.15 Å on both sides. Coordinates are in Å from the O, the vacant site, the H or the middle of two H.", "film's_making": "The film is modelled by 6 cubic and periodic cells of 156 atoms, with no surface and no hydrogen of their own. They're fully oxidised (In at +3, W at +6), so no cation dopes them, and they have no carriers. A learned potential cooled each from a melt, at 30 K/ps from 1,900 to 700 K, at no pressure. Its cations began mixed at random, and cells so small can't show whether they would separate. 1 more of this film's cells was dropped for beginning to crystallise. r²SCAN relaxed the cells to zero pressure, though a cube keeps a shear stress, mostly of 1 to 2 GPa, and aged them: it put a vacancy (neutral, and +2) or a proton at each O, or a hydride beside each metal atom, relaxed, undid that and relaxed again, and kept forms that were over 0.04 eV lower with no O–O or metal–metal bond. A wider search can still find lower ones. A sputtered or ALD film isn't made so, and its structure may differ.", "known_errors": "A random sample of defects was repeated, across some tens of amorphous oxides of In or Sn with various other cations. At the same structures, 34 r²SCAN levels differed in VASP by 0.03 eV, and 70 formation energies by 0.05 (root mean squares; 2 and 4% of the gap). From each method's conduction edge, 136 levels lay on average 0.53 eV higher in r²SCAN than in the RPA with G₀W₀'s edge, and 0.38 higher in HSE06 (20 and 14% of G₀W₀'s gap). DD-PBE0's and HISS's differed from the RPA's by 2 and 4% of it (root mean squares), though their gaps are 19 and 23% wider. None of those was a one-electron level, or that of a hydroxyl's own search. The following tests are of the same methods in amorphous In–Ga–Zn oxides, and not in this film. At 34 sites r²SCAN's search was repeated with twice the effort and another seed. Of their 60 forms, 49 kept their energy within 0.05 eV. Seven came out lower, by up to 0.4 eV (about 30% of r²SCAN's gap), and four higher, by up to 0.75. Forms in five compositions were relaxed again in cells eight times as large, in r²SCAN at the lower cutoff and with no new search. Some bare vacancies then gave their electrons to the band, and fell by 0.4 to 1.5 eV (30% of r²SCAN's gap or more), so the small cell can hold forms that a film wouldn't. They were all three neutral ones whose filled level lay within 0.3 eV of the conduction edge, three of 13 from there to 0.7, and seven of nine at +1 within 0.6, but none of 13 deeper forms. With electrons kept at the defect, 39 levels moved by 0.05 eV (root mean square; 4% of that gap), and 81 formation energies by 0.06, but 20 others, in which more than five atoms move over 0.5 Å, by 0.18 (15%). Those tests were made before starts that rearrange the film were added at −1. With about twice the starts, that form's energy then stayed within 0.05 eV at 11 of 16 sites, fell at two, by up to 0.7 eV (about half of r²SCAN's gap), and rose at three, by up to 0.5. In cells eight times as large, 20 forms with two electrons trapped beside one H were relaxed again too. Five of the nine whose filled level lay over r²SCAN's conduction edge or within 0.3 eV of it gave them to the band, but none of 11 deeper ones. With their electrons kept, their levels moved by 0.05 eV (root mean square; 3% of r²SCAN's gap).", "lab_check": "Nothing that this method gives for defects in this film has been checked against measurements. Against six measured amorphous oxides with Sn or Mg, HSE06's gaps were on average 31% too narrow, and HISS's and DD-PBE0's 12 and 15% off (root mean squares). What follows is of the same method in oxides of In, Ga and Zn alone. We found no measured thermodynamic level or formation energy of this defect in an amorphous film, so those and their trends with composition are unchecked. In crystalline ZnO, r²SCAN makes H on an O site a shallow donor, as is observed. Five of hydrogen's harmonic wavenumbers in crystalline ZnO and In₂O₃ were 5.3% from measured ones in r²SCAN (root mean square, with the stretches' anharmonicity taken out), which just misses our bar of 5%. This defect's two were 8% low and 5% high. HSE06's gap of amorphous InGaZnO₄ is 21% under measured ones, and DD-PBE0's and HISS's are 8 to 9% over.", "cell": {"atoms": "In56 W4 O96", "side_Å": 12.8, "film's_density_g/cm³": 7.04}, "site": "cell 3, site 94 (InW), an O that was chosen at random, apart from its cell's others, but its defect then led to a lower form of the cell, in which it needn't be a typical one", "that_O_in_the_perfect_film": {"its_metals_(and_how_many_O_each_has)": "W at 1.78 Å (5 O), In at 2.19 Å (5 O)", "Bader_charge_e": -1.09, "electron's_potential_energy_over_the_mean_at_O_eV": -0.61, "atoms_within_3.5_Å_xyz": "O 0.00 0.00 0.00; W 1.20 -1.30 -0.19; In -0.43 1.94 -0.92; O -0.11 -2.30 1.11; O 1.79 -0.96 -1.83; O -2.43 1.18 -0.67; O 2.47 1.47 -0.29; O 0.14 2.95 0.83; O 2.74 -1.18 0.74; O 0.64 1.74 -2.61; In -2.92 1.10 1.35; O -2.20 -2.40 -1.06; O 1.11 -3.12 -0.88; In -2.68 -0.66 -2.10"}, "cell's_gap_eV": {"r²SCAN": 1.19, "HSE06": 2.15, "DD-PBE0": 2.75, "HISS": 3.07, "HSE06, relaxed": 2.23}, "calculated_static_permittivity_in_the_correction": 18.3, "charges": [{"charge": "+1", "starting_structures": "30, of which 1 went to another place or bonding", "hydrogen_is": "H on metal", "hydrogen": [{"nearest_O_Å": 2.266, "its_metals": "W at 1.70 Å (6 O)", "Bader_charge_e": -0.25}], "has_settled_at_another_O_site": {"its_metals_(and_how_many_O_each_has)": "In at 2.08 Å (7 O), In at 2.14 Å (6 O), In at 2.18 Å (6 O), In at 2.37 Å (7 O)", "Bader_charge_e": -1.29, "electron's_potential_energy_over_the_mean_at_O_eV": 0.67}, "from_the_chosen_site_Å": 1.62, "film's_change": {"furthest_move": "O by 2.40 Å", "move_over_0.5_Å": "7 O and 5 In", "bonds_broken": "11 In–O", "bonds_made": "7 In–O and 2 W–O"}, "atoms_within_3.5_Å_xyz": "H 0.00 0.00 0.00; W 0.33 -0.82 -1.45; O 1.90 -1.17 -0.42; O 1.23 1.30 -1.41; O -1.08 -2.05 -0.10; O -1.18 0.03 -2.01; O -0.51 -1.37 2.46; O -1.04 3.00 -0.44; In 3.14 0.66 -0.66; W -0.52 -2.89 1.53; O 1.45 -0.51 -2.99; O 0.18 -2.63 -2.15; In 1.04 3.30 -0.51", "H's_wavenumbers_cm⁻¹": [1932, 986, 938], "formation_energy_eV": {"r²SCAN": 2.42, "HSE06": 2.28, "DD-PBE0": 2.56, "HISS": 2.82, "HSE06, relaxed": 2.31}, "of_which_the_images'_correction_in_r²SCAN_eV": 0.08, "formation_energy_at_the_chosen_site,_before_it_settles_eV": {"r²SCAN": 3.13, "HSE06": 3.15, "DD-PBE0": 3.42, "HISS": 3.81, "HSE06, relaxed": 3.18}, "to_add_for_a_free_energy_eV": {"note": "Those two gases can't be in equilibrium together. In H₂, water sets a far lower potential for O, which wasn't calculated."}}, {"charge": "0", "starting_structures": "10, of which 7 gave electrons to the conduction band", "hydrogen_is": "H on metal", "hydrogen": [{"nearest_O_Å": 2.662, "its_metals": "In at 1.76 Å (4 O), In at 2.24 Å (4 O)", "Bader_charge_e": -0.38}], "trapped_electrons": {"of_the_highest_filled_level": "W with 5 O has 32% (and gains 0.33 e), In with 5 O has 12% (and gains 0.21 e)", "closest_of_those_metals": "W–In at 3.09 Å, against 3.49 in the perfect film"}, "from_the_chosen_site_Å": 1.17, "film's_change": {"furthest_move": "In by 1.03 Å", "move_over_0.5_Å": "3 In, 4 O and 1 W", "bonds_broken": "10 In–O", "bonds_made": "5 In–O and 1 W–O"}, "trapped_electrons'_Kohn–Sham_level_eV": {"r²SCAN": -0.05, "HSE06": -0.64, "DD-PBE0": -1.24, "HISS": -1.4, "HSE06, relaxed": -0.64}, "formation_energy_eV": {"r²SCAN": 4.61, "HSE06": 4.21, "DD-PBE0": 4.23, "HISS": 4.29, "HSE06, relaxed": 4.19}}, {"charge": "−1", "starting_structures": "87, of which 52 gave electrons to the conduction band, 4 trapped their charge elsewhere in the film and 1 went to another place or bonding", "hydrogen_is": "H on metal", "hydrogen": [{"nearest_O_Å": 2.659, "its_metals": "In at 1.75 Å (4 O), In at 2.24 Å (4 O)", "Bader_charge_e": -0.38}], "trapped_electrons": {"of_the_highest_filled_level": "W with 5 O has 25% (and gains 0.48 e), In with 4 O has 20% (and gains 0.56 e)", "closest_of_those_metals": "W–In at 2.84 Å, against 3.49 in the perfect film"}, "from_the_chosen_site_Å": 1.14, "film's_change": {"furthest_move": "In by 1.11 Å", "move_over_0.5_Å": "3 In, 5 O and 1 W", "bonds_broken": "10 In–O", "bonds_made": "5 In–O and 1 W–O"}, "atoms_within_3.5_Å_xyz": "H 0.00 0.00 0.00; In 1.02 0.86 -1.13; In -2.11 0.72 0.29; O -1.87 0.58 -1.80; O 0.57 -2.68 0.38; O -2.30 -1.19 1.19; O 1.01 2.69 -0.02; O -1.53 2.07 1.73; O 2.12 -1.35 -1.87; W 2.31 -2.22 -0.33; O 3.15 -0.96 0.60", "H's_wavenumbers_cm⁻¹": [1616, 700, 576], "trapped_electrons'_Kohn–Sham_level_eV": {"r²SCAN": -0.13, "HSE06": -0.72, "DD-PBE0": -1.32, "HISS": -1.35, "HSE06, relaxed": -0.79}, "formation_energy_eV": {"r²SCAN": 4.96, "HSE06": 4.33, "DD-PBE0": 4.08, "HISS": 4.09, "HSE06, relaxed": 4.28}, "of_which_the_images'_correction_in_r²SCAN_eV": 0.09, "to_add_for_a_free_energy_eV": {"note": "Those two gases can't be in equilibrium together. In H₂, water sets a far lower potential for O, which wasn't calculated."}}], "level_(+1/−1)_from_the_conduction_edge_eV": {"r²SCAN": 1.27, "HSE06": 1.03, "DD-PBE0": 0.76, "HISS": 0.64, "HSE06, relaxed": 0.99}, "stable_charge_at_the_conduction_edge,_before_any_hop": {"r²SCAN": "+1", "HSE06": "+1", "DD-PBE0": "+1", "HISS": "+1", "HSE06, relaxed": "+1"}, "those_methods_agree_on_it": true, "notes": ["Adding this defect and undoing it lowered the cell by 0.33 eV in r²SCAN, so the search began again from the lower cell, in which the chosen O may have moved, and all values are counted from that.", "At charge +1, it settled outside the places or the bonding that were searched, and the values are for where it went.", "At charge 0, in r²SCAN, the highest filled level lies over the conduction edge or within 0.6 eV of it, so in a larger cell the band may take its electrons.", "At charge −1, in r²SCAN, the highest filled level lies over the conduction edge or within 0.3 eV of it, so in a larger cell the band may take its electrons.", "At charge −1, a start whose charge was trapped further off, and so doesn't count as this defect's, lay 0.1 eV lower in the search."], "note_on_the_runs": "A run of rough relaxations has up to four, with the time of all and the steps of the longest.", "run_times": ["rough r²SCAN relaxations of a search, in our DFT code, 150 runs (156 atoms): 58 to 4,115 s each on 4 vCPUs (AMD EPYC, AMD EPYC 9755, Intel Xeon).", "relaxations with a learned potential, and not DFT, 6 runs (156 atoms): 7 to 11 s each on one shared H100.", "r²SCAN relaxation and single point, in our DFT code, 11 runs (156 atoms): 245 to 737 s each on 8 vCPUs (AMD EPYC, AMD EPYC 9755, Intel Xeon).", "single points in HSE06, DD-PBE0, HISS, with the search for lower states, in our DFT code, 7 runs (156 atoms): 50 to 148 s each on one H100.", "HSE06 relaxation and single point, in our DFT code, 7 runs (156 atoms): 21 to 63 s each on one H100.", "r²SCAN force constants by finite differences, in our DFT code, 3 runs (156 atoms): 284 to 490 s each on 8 vCPUs (AMD EPYC 9755, Intel Xeon).", "the molecule O₂ in each method, in our DFT code (2 atoms): 331 s on 8 vCPUs (AMD EPYC 9755).", "the molecule H₂ in each method, in our DFT code (2 atoms): 312 s on 8 vCPUs (Intel Xeon).", "single points in r²SCAN, HSE06, DD-PBE0, HISS, with the search for lower states, in our DFT code (156 atoms): 128 s on one H100.", "single points in HSE06, with the search for lower states, in our DFT code (156 atoms): 37 s on one H100."]}